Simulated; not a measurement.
{"formula": "C13H6F5N", "space_group": "P-1", "property": "relaxed structure and formation energy", "method": {"name": "r²SCAN+rVV10", "program": "dft", "known_error": "On molecular and organic crystals with hydrogen in our tests, none with a Hubbard U, it put 14 formation energies 0.1 eV per atom below their measured enthalpies, and made volumes 5% too small, on average. Its competing phases and elements may have used any of our builds. Put on one zero, their energies agreed within 0.13 meV per atom in nine of ten, but about one magnetic run in fifty ended in another state."}, "notes": ["The hull is built from a list of measured and predicted phases of these elements, in the same method. Most of those were relaxed by a learned potential and then loosely by DFT, which in a few left the potential's cell as it was.", "The formation energy leaves out zero-point energy, which matters with so much hydrogen.", "The cohesive energy is relative to free atoms, and not to free molecules.", "An organic compound can lie far above the hull and still keep, since its bonds change only over high barriers.", "The groups are judged by their atoms' distances, and leave out bonds to metals.", "A label such as C1 counts that element's sites, in the structure's order.", "The formation energy is relative to graphite, H₂ molecules, N₂ molecules and F₂ molecules.", "Our list of phases has no other structure of this formula, so none was compared.", "In a crystal of molecules, the gap in r²SCAN+rVV10 was typically 35 to 45% narrower than by G₀W₀ in our tests."], "structure": {"cell": {"a": 5.565, "b": 9.189, "c": 10.671, "alpha": 69.23, "beta": 82.59, "gamma": 82.9}, "sites": [["C", "2i", 0.0008, 0.3059, 0.1119], ["C", "2i", 0.0316, 0.0635, 0.6339], ["C", "2i", 0.0353, 0.8231, 0.1912], ["C", "2i", 0.0493, 0.1941, 0.9258], ["C", "2i", 0.0701, 0.717, 0.0051], ["C", "2i", 0.1058, 0.5733, 0.7149], ["C", "2i", 0.1087, 0.0827, 0.7451], ["C", "2i", 0.1089, 0.3615, 0.3431], ["C", "2i", 0.1544, 0.6004, 0.828], ["C", "2i", 0.2146, 0.2415, 0.1746], ["C", "2i", 0.2536, 0.7513, 0.2462], ["C", "2i", 0.268, 0.2669, 0.2877], ["C", "2i", 0.3148, 0.7775, 0.3578], ["H", "2i", 0.1417, -0.0096, 0.5835], ["H", "2i", 0.2207, 0.129, 0.9558], ["H", "2i", 0.2419, 0.6539, 0.0378], ["H", "2i", 0.2797, 0.0243, 0.7826], ["H", "2i", 0.3763, 0.6762, 0.2037], ["H", "2i", 0.4829, 0.7227, 0.4018], ["N", "2i", 0.1777, 0.8688, 0.4178], ["F", "2i", 0.1625, 0.3887, 0.4497], ["F", "2i", 0.2643, 0.4853, 0.6619], ["F", "2i", 0.363, 0.532, 0.8814], ["F", "2i", 0.3786, 0.1513, 0.1256], ["F", "2i", 0.473, 0.202, 0.3438]], "relaxed_in": "r²SCAN+rVV10", "before_relaxation": {"source": "a measured one from the Crystallography Open Database", "space_group": "P-1", "cell": {"a": 5.861, "b": 9.223, "c": 10.971, "alpha": 71.39, "beta": 85.37, "gamma": 80.58}, "sites": [["C", "2i", 0.0035, 0.3032, 0.1098], ["C", "2i", 0.0339, 0.0669, 0.6365], ["C", "2i", 0.0372, 0.8216, 0.1922], ["C", "2i", 0.0448, 0.1973, 0.9243], ["C", "2i", 0.0691, 0.7196, 0.0072], ["C", "2i", 0.0982, 0.581, 0.7181], ["C", "2i", 0.1062, 0.0867, 0.7458], ["C", "2i", 0.1121, 0.3564, 0.3369], ["C", "2i", 0.148, 0.6074, 0.8292], ["C", "2i", 0.2148, 0.2422, 0.1692], ["C", "2i", 0.2499, 0.7536, 0.2468], ["C", "2i", 0.2683, 0.2671, 0.2805], ["C", "2i", 0.306, 0.7803, 0.3574], ["H", "2i", 0.1335, 0.0045, 0.5973], ["H", "2i", 0.1906, 0.1457, 0.9518], ["H", "2i", 0.2143, 0.6685, 0.0362], ["H", "2i", 0.2508, 0.0387, 0.7779], ["H", "2i", 0.3533, 0.6908, 0.2096], ["H", "2i", 0.4489, 0.7334, 0.3926], ["N", "2i", 0.1683, 0.8688, 0.4163], ["F", "2i", 0.1651, 0.3833, 0.443], ["F", "2i", 0.253, 0.4934, 0.665], ["F", "2i", 0.3553, 0.5403, 0.8804], ["F", "2i", 0.3767, 0.155, 0.1186], ["F", "2i", 0.4731, 0.2046, 0.3337]]}}, "values": {"formation_energy_eV_per_atom": -0.347, "energy_above_hull_meV_per_atom": 375, "cohesive_energy_eV_per_atom": 5.29, "band_gap_eV": 2.44, "gap_is_direct": false, "least_direct_gap_eV": 2.47, "density_g_per_cm3": 1.79, "volume_Å3_per_atom": 10.08, "magnetic_order": "none", "covalent_groups_of_non_metals_per_formula_unit": {"C13H6F5N": 1}, "dimensions_of_bonding": 0, "is_polar": false, "nearest_neighbours_Å": {"C–H": 1.08, "C–F": 1.32, "C–N": 1.34, "C–C": 1.35}, "neighbours": {"C1 and C3": "3 C at 1.40 to 1.45 Å", "C2 and C13": "1 H at 1.09 Å, 1 N at 1.34 Å and 1 C at 1.39 Å (N–C–C 123 to 124°)", "C4, C5, C7 and C11": "1 H at 1.08 Å and 2 C at 1.35 to 1.45 Å (C–C–C 119 to 128°)", "C6, C8, C9, C10 and C12": "1 F at 1.32 to 1.34 Å and 2 C at 1.38 to 1.40 Å", "H1, H2, H3, H4, H5 and H6": "1 C at 1.08 to 1.09 Å", "N": "2 C at 1.34 Å (117° apart)", "F1, F2, F3, F4 and F5": "1 C at 1.32 to 1.34 Å"}, "lowest_mixture_of_other_formulas": [{"formula": "C", "share_of_atoms": 0.504}, {"formula": "NH4(HF)3F", "space_group": "R3c", "share_of_atoms": 0.411, "formation_energy_eV_per_atom": -1.365, "structure_is_from": "the Materials Project"}, {"formula": "CF4", "space_group": "C2/c", "share_of_atoms": 0.079, "formation_energy_eV_per_atom": -2.036, "structure_is_from": "the Materials Project"}, {"formula": "N2", "space_group": "P4_2/mnm", "share_of_atoms": 0.006, "formation_energy_eV_per_atom": -0.047, "structure_is_from": "the Materials Project"}], "energy_above_that_mixture_meV_per_atom": 375}, "measured": ["Measured at an unlisted temperature: a = 5.861 Å, b = 9.223 Å, c = 10.971 Å, α = 71.39°, β = 85.37° and γ = 80.58° (Mondal et al., Photochemical & photobiological sciences : Official journal of the European Photochemistry Association and the European Society for Photobiology, 2011; COD 1515720). The relaxed volume is 9.0% smaller. In the measured cell, the relaxed fractional coordinates put every atom but H within 0.11 Å of its measured place, and every H within 0.23 Å. A measured place of H is often rough, above all where it was found with X-rays, which hardly see H and put it too near the atom that it is bonded to."], "notes_on_the_results": {"notes": ["DFT reaches this structure both by itself and after a learned potential has taken the relaxation's first steps. No distortion of lower symmetry was looked for, except any that an order of spins or orbitals brings, so the crystal may be unstable against one.", "Its volume ends 9% smaller than in the measured structure from which it began. The calculation leaves out thermal and zero-point expansion.", "The strongest bonds, judged by their lengths, form separate C₁₃H₆NF₅ groups, and the shortest contact between those is H–N at 2.38 Å. Between atoms other than H it is F–F at 2.85 Å.", "No moments survive from a start with parallel spins.", "The band gap is indirect, from Γ to the zone-boundary point k = (0, 0.5, 0). The least direct gap lies at the zone-boundary point k = (0, 0.5, 0). Here k is in the reciprocal axes of the conventional cell."]}, "run_times": {"relaxation_and_ground_state": ["The learned potential PET-MAD, first guess at the structure, which DFT may not use (50 atoms): 36 s on 4 vCPUs (AMD EPYC).", "r²SCAN+rVV10 single point, 2 runs (50 atoms, 24 k-points, spin-polarised): 15 to 23 s each on 16 vCPUs (Intel Xeon).", "r²SCAN+rVV10 relaxation, 5 runs (50 atoms): from 7 s (24 k-points, 2 steps) to 64 s (24 k-points, 17 steps) on 16 vCPUs, summing to 2.8 min.", "r²SCAN+rVV10 single point with band energies, 2 runs (50 atoms, 24 k-points): 13 s (bands at 14 k-points) and 23 s (bands at 80 k-points) on 16 vCPUs (Intel Xeon).", "Together these used 66 vCPU-minutes."]}}